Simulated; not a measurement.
{"formula": "HfCo", "space_group": "Pm-3m", "property": "magnetocrystalline anisotropy and orbital moments", "method": {"name": "r²SCAN with spin–orbit coupling, by second variation with a local stand-in for r²SCAN's exchange–correlation kernel in the spins' response", "program": "dft", "known_error": "We haven't tested its orbital moments against measurements."}, "notes": ["Orbital moments are means over a site's atoms, within atomic spheres, in second variation, and positive where parallel to the atom's spin.", "The finest k-mesh has 1,372 points, with 32 empty bands and a smearing of 0.1 eV.", "The remaining notes are on the crystal's structure and ground state.", "r²SCAN can give a metal moments that are too large, or that the real one lacks, and can choose the wrong order."], "values": {"anisotropy_constant_MJ_per_m3": null, "spin_magnetisation_T": 0.35, "orbital_moments_μB": {"spins along a": {"Hf": -0.012, "Co": 0.067}}}, "structure": {"cell": {"a": 3.169}, "sites": [["Hf", "1a", 0, 0, 0], ["Co", "1b", 0.5, 0.5, 0.5]], "relaxed_in": "r²SCAN", "starting_structure": "a measured one from the Crystallography Open Database"}, "ground_state": {"method": "r²SCAN", "program": "dft", "energy_above_hull_meV_per_atom": 0, "magnetic_order": "ferromagnetic"}, "notes_on_the_results": {"notes": ["Spin–orbit coupling is added to the collinear state by second variation. In r²SCAN the spin moments within atomic spheres are Hf −0.19, Co 1.43 μB.", "The crystal and its order are cubic, so to second order in the coupling no direction is favoured. The fourth-order constant that is left isn't calculated. In a metal it is usually some hundredths of a MJ/m³, but can be much more where an atom has a large orbital moment."]}, "run_times": {"this_property": ["r²SCAN single point with force-theorem magnetic anisotropy (2 atoms, 1,372 k-points, spin-polarised): 8 s on 4 vCPUs (AMD EPYC)."]}}